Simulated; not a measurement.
{"formula": "Tl3Ho2PuS6", "space_group": "C2/m", "property": "relaxed structure and formation energy", "method": {"name": "r²SCAN+rVV10", "program": "our DFT code", "known_error": "On compounds of Pa to Cm in our tests, with or without rVV10, it missed over 50 measured formation enthalpies by 0.07 to 0.08 eV per atom and 147 volumes by 2.2% on average."}, "notes": ["A learned potential took the relaxation's first steps, and DFT finished it. No distortion of lower symmetry was looked for, except any that an order of spins or orbitals brings, so the crystal may be unstable against one.", "The values with spin–orbit coupling rest on a further run, with no atom moved and the spins started along c. All the others leave it out.", "The hull is built from a list of measured and predicted phases of these elements, in the same method. Most of those were relaxed by a learned potential and then loosely by DFT, which in a few left the potential's cell as it was.", "The density takes Pu's mass number as 244.", "A label such as Tl1 counts that element's sites, in the structure's order.", "Our list of phases has no other structure of this formula, so none was compared.", "Ho is calculated as trivalent, with its 4f electrons held in the core, so their moment and levels are left out. Its PAW file is pslibrary's, regenerated with an added f projector that was set by agreement with VASP.", "Holding 4f in the core leaves false steps in formation energy from one lanthanide to the next. The energy above the hull mostly cancels these steps. A frozen 4f shell overstates the lanthanides' contraction. In our r²SCAN tests against measured cells, insulators' volumes were typically 2% too large with Pr or Nd and 1 to 2% too small with Dy to Tm, against 0.5% too large with Y, La or Lu.", "A partly filled 5f shell has several states in r²SCAN, and a calculation can end in one that is up to 0.1 eV per atom above the lowest, with another gap and another ranking of the magnetic orders.", "The moments on plutonium are the spins alone, without the orbital moment, which opposes the spin and is usually as large or larger. The real moments on plutonium, and their order, may be quite different, or they may vanish. With five 5f electrons plutonium's real moment is about 1 μB at most, and with six it is zero, so a larger spin here doesn't mean a larger real moment.", "Plutonium has no stable isotope, so this crystal is radioactive.", "The formation energy isn't corrected for spin–orbit coupling.", "With spin–orbit coupling a gap in r²SCAN+rVV10 is usually too narrow, so it needn't be nearer the real one than the gap without.", "Its values with spin–orbit coupling are our DFT code's without it, plus the changes that VASP finds in r²SCAN, since our DFT code can't add it with our PAW files that hold 4f electrons in the core.", "r²SCAN+rVV10 can choose the wrong magnetic order, or give one to a crystal that really has none."], "caution": "Some of these results are doubtful; see the notes after them.", "structure": {"cell": {"a": 6.933, "b": 12.062, "c": 7.784, "beta": 107.4}, "sites": [["Tl", "2a", 0, 0, 0], ["Tl", "4g", 0, 0.3347, 0], ["Ho", "4h", 0, 0.1668, 0.5], ["Pu", "2d", 0, 0.5, 0.5], ["S", "4i", 0.2264, 0, 0.6991], ["S", "8j", 0.2366, 0.3297, 0.7002]], "relaxed_in": "r²SCAN+rVV10", "before_relaxation": {"source": "a calculated one from the Alexandria database", "space_group": "C2/m", "cell": {"a": 7.009, "b": 12.138, "c": 7.847, "beta": 107.32}, "sites": [["Tl", "2a", 0, 0, 0], ["Tl", "4g", 0, 0.3336, 0], ["Ho", "4h", 0, 0.1668, 0.5], ["Pu", "2d", 0, 0.5, 0.5], ["S", "4i", 0.2282, 0, 0.6966], ["S", "8j", 0.2344, 0.3313, 0.6972]]}}, "values": {"formation_energy_eV_per_atom": -1.665, "energy_above_hull_meV_per_atom": 1, "band_gap_eV": 1.0, "gap_is_direct": true, "least_direct_gap_eV": 1.0, "density_g_per_cm3": 7.37, "volume_Å3_per_atom": 25.88, "magnetic_order_without_4f_moments": "antiferromagnetic", "kind_of_order_is_decided_in_this_method": true, "net_moment_without_4f_moments_μB_per_formula_unit": 0.0, "band_gap_with_spin_orbit_eV": 0.88, "dimensions_of_bonding": 3, "is_polar": false, "nearest_neighbours_Å": {"Ho–S": 2.73, "Pu–S": 2.79, "Tl–S": 3.19}, "neighbours": {"Tl1": "6 S (2 at 3.19 and 4 at 3.23 Å) [TlS₆ octahedron, angles 76 to 104°]", "Tl2": "6 S (2 at 3.19 and 4 at 3.23 Å) [TlS₆ octahedron, angles 76 to 104°]", "Ho": "6 S at 2.73 Å [HoS₆ octahedron, angles 85 to 93°]", "Pu": "6 S at 2.79 Å [PuS₆ octahedron, angles 85 to 95°]", "S1": "2 Ho at 2.73 Å, 1 Pu at 2.79 Å and 3 Tl (1 at 3.19 and 2 at 3.23 Å)", "S2": "2 Ho at 2.73 Å, 1 Pu at 2.79 Å and 3 Tl (1 at 3.19 and 2 at 3.23 Å)"}, "shortest_distances_of_other_pairs_Å": {"Tl–Tl": 3.99}, "lowest_mixture_of_other_formulas": [{"formula": "TlHoS2", "space_group": "R-3m", "share_of_atoms": 0.667, "formation_energy_eV_per_atom": -1.741, "structure_is_from": "the Materials Project"}, {"formula": "TlPuS2", "space_group": "R-3m", "share_of_atoms": 0.333, "formation_energy_eV_per_atom": -1.515, "structure_is_from": "Alexandria"}], "energy_above_that_mixture_meV_per_atom": 1}, "notes_on_the_results": {"notes": ["Through its 6 S, each Tl shares edges with 6 Tl, 4 Ho and 2 Pu, and corners with 4 Ho and 2 Pu. Through its 6 S, Ho shares edges with 6 Tl, 3 Ho and 3 Pu, and corners with 6 Tl. Through its 6 S, Pu shares edges with 6 Tl and 6 Ho, and corners with 6 Tl.", "The formation energy is relative to hcp Tl, hcp Ho (taken without spin, though weak 5d moments would lower that metal by about 20 meV per atom in r²SCAN with 4f frozen), distorted δ-Pu (not its usual form, antiferromagnetic in r²SCAN+rVV10, unlike the real metal) and orthorhombic S₈.", "Its gap is called direct or indirect in the zone of the magnetic cell, which is twice as large as the crystal's primitive cell and folds its bands. r²SCAN puts the filled 5f levels of plutonium too high and the empty ones too low, so the real gap may be much wider than r²SCAN's.", "In VASP's r²SCAN, the gap with spin–orbit coupling is 0.82 eV, against 0.94 eV without it. Spin–orbit coupling changes the gap by at most a third, and on average narrows the direct gaps by under a third of the least one, so the bands are taken not to be inverted by it. Its band edges weren't searched for again with spin–orbit coupling, so its gap with that may be too wide."]}, "run_times": {"relaxation_and_ground_state": ["The learned potential PET-OMat, first guess at the structure, which DFT may not use (12 atoms): 10 s on 4 vCPUs (AMD EPYC).", "Our DFT code, r²SCAN+rVV10 single point, 3 runs (12 atoms, spin-polarised): from 23 s (36 k-points, light settings) to 45 s (32 k-points) on 4 vCPUs (AMD EPYC), summing to 94 s.", "Our DFT code, r²SCAN+rVV10 single point, 7 runs (spin-polarised): from 13 s (12 atoms, 48 k-points, light settings) to 60 s (24 atoms, 20 k-points, light settings) on 16 vCPUs, summing to 3.9 min.", "Our DFT code, r²SCAN+rVV10 relaxation, 5 runs (spin-polarised): from 65 s (12 atoms, 160 k-points, 2 steps) to 11 min (24 atoms, 80 k-points, 2 steps) on 16 vCPUs, summing to 21 min.", "Our DFT code, r²SCAN+rVV10 single point with band energies, 2 runs (24 atoms, 80 k-points, spin-polarised): 89 s (bands at 31 k-points) and 2.6 min (bands at 55 k-points) on 16 vCPUs."]}}